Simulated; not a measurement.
{"material": "amorphous Si₅₀Na₃₅Li₁₅ oxide", "nominal_atomic_percent": {"Li": 6.67, "Na": 15.56, "O": 55.56, "Si": 22.22}, "how_its_cells_were_made": "The learned potential PET-MAD-S 1.6 cooled 6 melts of about 99 atoms (starting temperature 3500 to 4200 K) at 97 to 110 K/ps, with its pressure corrected to DFT's, to 45% of their starting temperature, and then to 300 K in a few ps. VASP, in r²SCAN+rVV10 without spin, then relaxed each glass's atoms and volume at 0 K. Springs kept the hot anions from pairing. So fast a quench leaves more disorder than a real glass has, and the composition may really crystallise or unmix.", "cell": "Number 2 of 6. One cell's values scatter about the glass's.", "atoms_in_the_cell": {"Li": 6, "Na": 16, "O": 55, "Si": 22}, "structure": {"method": "A learned potential's quench, last relaxed in r²SCAN+rVV10 by our DFT code.", "cubic_cell_side_angstrom": 11.096, "positions_angstrom": {"Li": [[11.0, 6.04, 3.08], [10.76, 3.65, 2.05], [0.71, 4.04, 5.83], [2.46, 3.39, 8.47], [1.04, 9.03, 8.59], [1.13, 5.71, 8.79]], "Na": [[3.66, 6.08, 6.52], [0.22, 0.32, 7.42], [6.63, 6.94, 6.8], [6.07, 4.83, 1.16], [8.76, 4.24, 3.62], [6.5, 2.82, 4.67], [8.7, 3.8, 10.67], [9.59, 5.8, 5.95], [5.91, 1.35, 0.52], [9.3, 1.6, 4.95], [4.77, 0.43, 3.85], [6.57, 7.24, 9.88], [9.77, 7.23, 8.93], [7.02, 9.33, 1.93], [5.9, 9.84, 8.65], [3.25, 10.13, 1.43]], "O": [[10.05, 7.11, 0.09], [3.86, 1.26, 1.65], [1.79, 3.08, 1.95], [7.86, 8.35, 8.19], [7.09, 0.5, 4.52], [0.5, 2.55, 8.95], [8.51, 10.34, 6.4], [8.19, 9.19, 4.04], [2.52, 4.03, 6.64], [4.76, 3.07, 8.56], [2.18, 10.42, 8.12], [3.77, 10.33, 5.9], [5.48, 6.88, 3.05], [8.43, 7.5, 2.16], [6.19, 9.33, 5.72], [6.61, 4.51, 3.24], [1.17, 6.6, 1.3], [9.72, 5.18, 1.83], [7.77, 5.92, 0.09], [3.09, 7.89, 2.47], [2.08, 1.83, 10.84], [2.81, 5.29, 2.94], [10.12, 7.18, 4.24], [10.92, 4.85, 7.65], [10.85, 2.45, 6.46], [2.48, 1.4, 6.53], [8.28, 3.79, 5.92], [5.06, 5.29, 9.86], [4.64, 8.2, 7.47], [9.27, 9.68, 11.03], [2.41, 4.79, 9.64], [0.55, 4.34, 3.91], [4.02, 8.01, 4.89], [4.63, 0.56, 7.9], [6.95, 4.54, 8.2], [0.71, 9.08, 0.54], [5.0, 9.55, 2.85], [8.28, 10.87, 8.93], [2.86, 2.92, 4.27], [3.63, 6.22, 0.56], [10.35, 9.35, 8.04], [4.71, 2.43, 6.0], [10.58, 0.1, 1.61], [5.45, 5.52, 5.47], [10.57, 2.41, 0.33], [6.61, 10.2, 10.89], [0.14, 0.19, 10.2], [6.89, 2.04, 7.39], [9.37, 2.28, 2.65], [7.63, 6.62, 4.57], [1.01, 7.36, 9.66], [6.59, 3.17, 10.53], [9.09, 3.08, 8.41], [8.39, 0.96, 0.39], [3.88, 3.64, 0.45]], "Si": [[8.94, 6.35, 1.07], [9.64, 1.43, 1.37], [4.49, 8.13, 3.33], [7.46, 10.19, 5.14], [3.1, 2.78, 5.87], [5.92, 3.98, 9.37], [7.84, 3.39, 7.39], [5.28, 1.99, 7.47], [0.55, 1.77, 10.36], [0.52, 7.49, 0.06], [1.98, 3.93, 3.34], [2.97, 2.4, 1.01], [8.07, 10.7, 10.54], [6.21, 5.78, 4.11], [3.18, 0.05, 7.18], [10.61, 3.27, 7.79], [8.79, 9.64, 7.88], [2.69, 6.47, 1.85], [8.68, 7.63, 3.79], [10.74, 10.26, 0.29], [4.65, 8.94, 6.08], [3.62, 4.98, 10.6]]}}, "density": {"method": "The volume that VASP's r²SCAN+rVV10 gave after the learned potential's quench.", "known_error": "It was 4% from the measured density (root mean square) in 45 oxide glasses and dense films.", "g_per_cm3": 2.32}, "thermal_conductivity": {"method": "Calculated by the harmonic theory of Allen and Feldman, in r²SCAN+rVV10 without spin, by our plane-wave PAW DFT code. That relaxed the cell's atoms again at its volume, to 0.003 eV/Å, and found its force constants by perturbation theory, at 500 eV and Γ. They were interpolated to 4×4×4 wavevectors, with the long-ranged forces of the Born charges. A mode's diffusivity sums its couplings to the others by the heat flux, and we gave that sum's delta function a Gaussian's standard deviation of 1.3 meV, which is four spacings of the lower half of the modes. The modes have Bose–Einstein statistics, and the structure is frozen at every temperature. Anharmonicity, the long free paths of sound waves, any electrons' heat and a film's interfaces are left out.", "known_error": "It usually reads low, and it failed its check on films. For about 55 bulk oxide glasses at room temperature, it gave a median 0.8 of the measured value, and 0.65 to 1.1 for eight in ten. About a quarter of those were measured as diffusivities, which we multiplied by our own heat capacities. For 19 oxide and nitride films the median was 0.8 too, but that range was 0.5 to 1.6, and it predicted the changes between one laboratory's films no better than assuming none. In–Zn and In–Ga–Zn oxides read 0.45 to 0.75, and no oxide of Hf or Zr could be checked. Other temperatures are nearly unchecked, and the cold values can be much lower still, as Si₃N₄'s was at 100 K.", "at_300_k_w_per_m_k": 0.708, "along_x_y_and_z_at_300_k_w_per_m_k": [0.663, 0.715, 0.747], "by_temperature_w_per_m_k": {"100 K": 0.386, "150 K": 0.515, "200 K": 0.602, "250 K": 0.663, "300 K": 0.708, "400 K": 0.771, "500 K": 0.81, "600 K": 0.835}}, "dielectric_response": {"method": "Perturbation theory in r²SCAN+rVV10 by our DFT code, on a shifted 2×2×2 mesh, with the ions' part from the harmonic modes at Γ. One soft mode can dominate that part in a cell.", "known_error": "These weren't themselves checked against measurements. In 356 oxide cells both constants were a median 2% above those of a method in VASP, whose static constant erred by about 25% against measured oxides. That one was 1.6 to 1.8 times too high for five of nine films with much La or Zr, and only 0.4 to 0.6 of the four highest measured constants, those of Nb₂O₅, SrTa₂O₆, LaLuO₃ and a bismuth borate.", "electronic_dielectric_constant": 2.22, "static_dielectric_constant": 6.01, "mean_born_charges_e": {"Li": 1.01, "Na": 1.06, "O": -1.58, "Si": 2.9}}, "run_times": ["r²SCAN+rVV10 relaxation, perturbation theory with a field and Allen–Feldman sums in our DFT code (99 atoms): 405 s on 16 vCPUs (AMD EPYC)."]}